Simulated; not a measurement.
{"molecule": "InFBr", "what": "The cross section and rate for the ionisation of bromofluoroindium by electrons, with its polarisability, in the gas", "formula": "BrFIn", "about": "Each species is calculated as one molecule in vacuum, in its lowest form found. Molecules are chosen to fill series, and some have never been made.", "series": ["The ions of MFBr, in the gas", "The ions of InBrX, in the gas", "The ions of InFX, in the gas", "The ions of InFₙBr, in the gas", "The ions of InF₂₋ₙBrₙ, in the gas", "The ions of InFBrₙ, in the gas"], "method": {"structure": "The lowest form found of the neutral, a doublet, from starts that the learned potential OrbMol-v2 proposed. It was relaxed in ωB97X-D3(BJ), in PySCF.", "cross_section": "The binary-encounter-Bethe (BEB) model of Kim and Rudd (Phys. Rev. A 50, 3954), a formula with no fitted constant, on the binding and kinetic energies of Hartree–Fock orbitals from PySCF 2.15.1. Those are in def2-TZVP. The level with the largest share (97%) of the orbital that ωB97X-D3(BJ)'s ion lacks is moved to ωB97M-V's vertical ionisation energy, as is any that lies above that, and the others keep Hartree–Fock's energies, which are often too deep. The rates depend strongly on those levels, so they're rougher than the peak. It's the total over all the ions that a collision gives, but leaves out excitation followed by autoionisation. Orbitals of like energies are listed together. Atoms beyond Ne have that basis uncontracted, and SBKJC core potentials, after Huo and Kim (Chem. Phys. Lett. 319, 576). Ionisation from those cores is left out.", "on_G₀W₀'s_levels": "The same sum, on ωB97X-D3(BJ)'s orbitals in that basis, with their binding energies from PySCF's G₀W₀ (density-fitted, by analytic continuation), and with no level moved. Each estimates a band of the photoelectron spectrum, without spin–orbit coupling, though beyond about 20 eV a real band often breaks up into satellites. Levels that DFT puts deeper than 40 eV only keep DFT's energies, and are marked so. A level's make-up is Löwdin's, in the free atoms' orbitals. Each spin has levels of its own, which only roughly stand for the ion's multiplets.", "dipole_and_polarisability": "ωB97M-V without its VV10 term, in PySCF, with all electrons in x2c-TZVPPall and diffuse functions. The polarisability is the electronic part alone, from the dipole in small static fields."}, "checks_against_measurements": ["On 13 measured peak cross sections of main-group molecules (etchants, CO2 and halides of Si, Ga, Ge and Sn), BEB on Hartree–Fock's levels is off by a mean of 1.54 Å² (20.6%), and it misses the limits that were set beforehand (20% in values, 50% in their differences, and 85% of those with the right sign). Its mean signed error is -9.8%, and its largest is 3.71 Å². Its differences between related molecules are 38% off, and 10 of the 11 that are clearly not zero have the right sign. On those 13, BEB on G₀W₀'s levels is off by 22.7%, and misses the limits too. On 7 more (alcohols, oxides of nitrogen and C2H2), which are too few to judge, the two are off by 12.5% and 20.6%, or 16.1% and 19.5% with a rough value for SiMe4.", "The rates, and the cross sections away from the peak, aren't checked.", "On 240 measured photoelectron bands up to 20 eV, of 50 small closed-shell molecules with no metal (matched in order), G₀W₀ is off by a mean of 0.24 eV (1.6%) and at most 1.0 eV, which passes the limit of 3% that was set beforehand. On 58 measured first bands of closed shells, many with heavy atoms, G₀W₀ is off by a mean of 0.15 eV (1.3%) and at most 0.5 eV, which passes the limit of 3% that was set beforehand. Radicals' aren't checked.", "On 16 measured polarisabilities (of hydrides, halides, three metallocenes and OsO4), ωB97M-V is off by a mean of 0.31 Å³ (3.6%), which passes the limit of 6% that was set beforehand, as do its trends. It had no case like this one, so this counts as unchecked."], "vertical_ionisation_energy_eV": {"ωB97M-V": 9.29, "PBE0-D3(BJ)": 9.3, "r²SCAN-D4": 9.34, "B2GP-PLYP-D3(BJ)": 9.29, "CCSD(T)": 9.24}, "Hartree–Fock_orbitals_[binding_eV,kinetic_eV,electrons]": [[9.6, 24.2, 1, "moved to the ionisation energy"], [11.6, 18.0, 4], [12.7, 26.6, 1], [13.9, 28.6, 1], [15.7, 80.9, 4], [16.2, 70.8, 1], [17.1, 70.5, 1], [27.1, 29.7, 1], [27.6, 34.5, 1], [29.4, 122.6, 8], [29.8, 104.8, 2], [40.6, 104.1, 2], [98.9, 89.6, 6], [146.2, 59.7, 2], [713.4, 1013.5, 2]], "BEB_cross_section_Å²": {"10 eV": 0.0658, "12 eV": 0.364, "15 eV": 1.49, "20 eV": 3.39, "30 eV": 5.77, "50 eV": 7.88, "70 eV": 8.4, "100 eV": 8.28, "200 eV": 6.85, "500 eV": 4.24, "1000 eV": 2.64}, "its_peak": {"eV": 78, "Å²": 8.43}, "BEB_rate_coefficient_for_Maxwellian_electrons_m³_per_s": {"kT = 2 eV": {"value": 2.4e-16, "with_the_methods'_highest_and_lowest_ionisation_energies": [2.3e-16, 2.4e-16]}, "kT = 3 eV": {"value": 1.9e-15, "with_the_methods'_highest_and_lowest_ionisation_energies": [1.9e-15, 1.9e-15]}, "kT = 5 eV": {"value": 1.2e-14, "with_the_methods'_highest_and_lowest_ionisation_energies": [1.2e-14, 1.2e-14]}, "kT = 10 eV": {"value": 6e-14, "with_the_methods'_highest_and_lowest_ionisation_energies": [6e-14, 6e-14]}}, "on_G₀W₀'s_levels": {"G₀W₀_levels_[binding_eV,kinetic_eV,electrons,make-up]": [[9.4, 29.7, 1, "44% In 5s, 27% Br 4p"], [11.0, 19.0, 4, "95% Br 4p"], [12.2, 40.3, 1, "55% Br 4p, 28% F 2p"], [13.0, 53.6, 1, "48% F 2p, 37% Br 4p"], [13.5, 81.1, 3, "95% F 2p"], [13.6, 70.2, 1, "78% F 2p"], [14.6, 57.2, 1, "57% F 2p, 24% In 5s"], [15.2, 55.1, 1, "53% F 2p, 29% In 5s"], [23.7, 59.8, 1, "54% Br 4s, 39% In 4d"], [24.2, 66.6, 1, "48% Br 4s, 45% In 4d"], [25.7, 72.8, 2, "58% In 4d, 37% Br 4s"], [25.9, 121.1, 8, "98% In 4d"], [34.5, 104.9, 2, "90% F 2s"], [86.4, 89.8, 6, "100% In 4p", "DFT's"], [129.5, 60.5, 2, "100% In 4s", "DFT's"], [672.1, 1012.9, 2, "100% F 1s", "DFT's"]], "BEB_cross_section_Å²": {"10 eV": 0.0512, "12 eV": 0.478, "15 eV": 1.77, "20 eV": 3.88, "30 eV": 6.51, "50 eV": 8.83, "70 eV": 9.4, "100 eV": 9.27, "200 eV": 7.68, "500 eV": 4.75, "1000 eV": 2.96}, "its_peak": {"eV": 78, "Å²": 9.43}, "BEB_rate_coefficient_for_Maxwellian_electrons_m³_per_s": {"kT = 2 eV": 2.8e-16, "kT = 3 eV": 2.2e-15, "kT = 5 eV": 1.4e-14, "kT = 10 eV": 6.8e-14}, "agreement": "Its first level, at 9.36 eV, is 1% above ωB97M-V's vertical ionisation energy without its spin–orbit shift. Its peak is 12% above that on Hartree–Fock's levels, and its rate at kT = 3 eV is 16% above theirs."}, "in_ωB97M-V": {"dipole_moment_D": 2.81, "mean_polarisability_Å³": 9.35}, "atoms_in_ωB97X-D3(BJ)_Å": "In 0.000 0.000 0.000; F -1.832 -0.488 0.492; Br 1.238 -1.525 -1.500", "run_times": ["ωB97X-D3(BJ) relaxations of a neutral species, with its vibrations, and its single points in four functionals and with spin–orbit coupling, and its ions at that structure, its Hartree–Fock orbitals and its dipole in small fields, in PySCF (3 atoms): 267 s on 4 vCPUs (AMD EPYC).", "ωB97X-D3(BJ) single points of a neutral and its cation, with the neutral's Hartree–Fock orbitals and G0W0 levels, in PySCF (3 atoms): 33 s on 4 vCPUs (AMD EPYC)."]}